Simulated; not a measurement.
{"formula": "MnIr2Al8", "space_group": "Immm", "property": "Bader charges", "method": {"name": "r²SCAN, with Bader's analysis of the density", "program": "our DFT code", "known_error": "In our tests on over 100 crystals, our DFT code's and VASP's mean charges of an element differed by 0.01 e in the median, and by about 0.3 e at most, in perchlorates, where our DFT code's match a calculation with all the electrons."}, "notes": ["Sites are numbered by element in the order of the structure's list, and are given only where an element's atoms differ by 0.05 e or more.", "A Bader charge is not an oxidation state: in a salt it's usually smaller, and in an alloy it also counts how the atoms share the space.", "Our own script averages the atoms' charges, and gives any maximum of the density on a bond between two like atoms of a non-metal or metalloid to those atoms.", "Electrons between the atoms, as in an electride, count as an atom's unless the density has a maximum there.", "The values leave out spin–orbit coupling.", "The remaining notes are on the crystal's structure and ground state.", "r²SCAN can give a metal moments that are too large, or that the real one lacks, and can choose the wrong order."], "values": {"mean_charges_e": {"Mn": -0.98, "Ir": -5.2, "Al": 1.42}, "charges_of_unlike_sites_e": {"Al1": 1.28, "Al2": 1.24, "Al3": 1.59}, "mean_basin_volumes_Å3": {"Mn": 18.0, "Ir": 37.7, "Al": 8.7}}, "structure": {"cell": {"a": 3.983, "b": 7.363, "c": 11.132}, "sites": [["Mn", "2a", 0, 0, 0], ["Ir", "4i", 0, 0, 0.3026], ["Al", "4h", 0, 0.1881, 0.5], ["Al", "4j", 0.5, 0, 0.148], ["Al", "8l", 0, 0.2768, 0.1585]], "relaxed_in": "r²SCAN", "starting_structure": "a calculated one from the Alexandria database"}, "ground_state": {"method": "r²SCAN", "program": "our DFT code", "energy_above_hull_meV_per_atom": 29, "magnetic_order": "antiferromagnetic"}, "run_times": {"this_property": ["Our DFT code, r²SCAN single point with Bader charges (22 atoms, 320 k-points, spin-polarised): 84 s on 16 vCPUs (Intel Xeon)."]}}